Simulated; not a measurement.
{"series": "CCNH2*, on the clean faces of conductors", "what_changes": "the face", "about": "These values are gathered from the members' own records, and the series may have further members that aren't given here. A pair of members is compared in the methods that have both. The methods disagree on it if two put it in opposite orders, each by more than any stated margin, and it's otherwise too close to tell if one is within that margin. Signs are counted likewise. A percentage is null where the mean size is within the margin. Agreement between methods doesn't show that they're right.", "quantities": [{"quantity": "the energy of 2 CH4(g) + NH3(g) → CCNH2* + 4.5 H2(g), in eV", "methods_and_checks": ["Plane-wave PAW DFT. rev-vdW-DF2 made the structures and vibrations, from starts that learned potentials proposed, and r²SCAN+rVV10, optB88-vdW and RPBE are single points on those structures. optB88-vdW is close kin to rev-vdW-DF2, so their agreement shows little, and RPBE has no dispersion, so it binds large fragments too weakly. A star marks what is adsorbed. Each fragment is alone in its cell on a clean face, where a film that grows is crowded and rough. Energies are electronic, with no zero-point energy unless they say so. Against 9 binding energies of H, O and small molecules on Ru, Rh and Ir, derived from measurements, the mean absolute error was 0.33 eV (29% of the mean size) in rev-vdW-DF2, 0.49 (43%) in r²SCAN+rVV10, 0.33 (29%) in optB88-vdW and 0.29 (25%) in RPBE. In rev-vdW-DF2, all of them were too strong. RPBE's error is mostly that of NH₃ and two alkanes, which it binds too weakly or not at all. In rev-vdW-DF2, 7 differences between them of over 0.2 eV (0.61 on average) were 25% off, and 100% had the right sign. So rev-vdW-DF2 missed our pass mark (0.2 eV and 25%, with differences under 50% off and 85% right in sign). Trends between faces are barely tested. No measured case had a halogen, a precursor or a large ligand, or was on Mo or a compound."], "members": [{"member": "Co(0001)", "rev-vdW-DF2": 2.73, "r²SCAN+rVV10": 3.29, "optB88-vdW": 2.81, "RPBE": 3.87}, {"member": "NiSi(111)", "rev-vdW-DF2": 2.81, "r²SCAN+rVV10": 2.99, "optB88-vdW": 2.82, "RPBE": 3.83}], "agreement": {"margin": 0.05, "all methods but RPBE": {"on_each_member's_sign": {"agree": 2, "disagree": 0}, "on_each_pair's_order": {"agree": 0, "disagree": 1}}, "all methods": {"on_each_member's_sign": {"agree": 2, "disagree": 0}, "on_each_pair's_order": {"agree": 0, "disagree": 1}}, "r²SCAN+rVV10 against rev-vdW-DF2": {"on_each_member's_sign": {"agree": 2, "disagree": 0}, "on_each_pair's_order": {"agree": 0, "disagree": 1}, "mean_difference": 0.37, "mean_absolute_difference_as_percent_of_the_mean_size": 13.4, "mean_absolute_difference_in_changes_between_members_as_percent_of_their_mean_size": 475.0}, "optB88-vdW against rev-vdW-DF2": {"on_each_member's_sign": {"agree": 2, "disagree": 0}, "on_each_pair's_order": {"agree": 0, "disagree": 0, "too_close_to_tell": 1}, "mean_difference": 0.045, "mean_absolute_difference_as_percent_of_the_mean_size": 1.6, "mean_absolute_difference_in_changes_between_members_as_percent_of_their_mean_size": 87.5}, "RPBE against rev-vdW-DF2": {"on_each_member's_sign": {"agree": 2, "disagree": 0}, "on_each_pair's_order": {"agree": 0, "disagree": 0, "too_close_to_tell": 1}, "mean_difference": 1.08, "mean_absolute_difference_as_percent_of_the_mean_size": 39.0, "mean_absolute_difference_in_changes_between_members_as_percent_of_their_mean_size": 150.0}}}]}